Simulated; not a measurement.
{"title": "Diffusion of Hf through ZrN, by Zr vacancies", "series": ["Guests in ZrN, on the Zr site", "Hf in conducting nitrides, on a metal's site"], "method": "Plane-wave PAW DFT in our DFT code, in a neutral periodic cell of the ideal crystal, of fixed size, at 0 K, with no zero-point energy or spin–orbit coupling. The learned potential PET-OMat-S 1.0 proposed starting structures, and gives none of the values. r²SCAN relaxed them with quicker settings: a 2×2×2 k-mesh, a smearing of 0.2 eV, coarser grids, larger cores for a host's late metals, and plane waves that fade out around 390 eV. r²SCAN's energies are single points at those structures, on a 6×6×6 mesh (interpolated from a coarser one) with that cutoff at 510 eV and a search for lower electronic and magnetic states, and are extrapolated from a smearing of 0.1 eV to none. PBEsol, RPBE and optB86b-vdW gave single points on the coarse mesh, with spin only where r²SCAN has moments and with those structures stretched to each one's own lattice, and take r²SCAN's correction for the mesh.", "search": "The potential found 3 forms and tried 16 paths between them. r²SCAN then made 4 relaxations, screened the saddles that could matter by single points, and made 2 climbing-image elastic bands, from bent starts. No saddle's vibrations were calculated. The search allows one vacancy, within 5.9 Å of the guest, and at most one host atom on a wrong site, so it leaves out clusters of vacancies. This is diffusion through the perfect lattice, while in a real film grain boundaries are often much faster.", "definitions": "The migration barrier is the highest saddle of the lowest path found on which the guest can travel without end, over the defect's lowest form. The pair has to travel as a whole, so the vacancy must also get round the guest, or leave it and come back. A binding energy is positive where the two attract. The activation energies are the highest saddle over the lone guest on its site, with and without the cost of making the vacancy, and hold at low temperature while few guests are paired. But where a vacancy costs less than the binding energy, most guests on these sites are paired in equilibrium, so the one with equilibrium vacancies counts from the pair, and equals the migration barrier. Clusters aren't allowed for. A guest that prefers another sort of site has to pay that difference too. A removed host atom goes to a reservoir at either of two limits. Each is where the host meets that pure element (hexagonal close-packed Zr; N₂ gas) or, if that comes first, where the other element's vacancies cost nothing. Each method has its own limits, which are named as in r²SCAN. These are outer bounds, which ignore antisites, the host's other compounds and any that the guest would form. A relaxation volume is by how much the defect would swell a free crystal, and directions are on the conventional cell's three axes.", "known_errors": "Against measurements, the main method's activation energies with equilibrium vacancies, taken at a pure element's chemical potential or midway between the two and not at these records' narrower limits, were 51% off on average (2.25 eV, and at worst 101% too high, for Mo in MoSi₂) for 10 cases in TiC, ZrC, NbC, NiAl, MoSi₂, TiSi₂, CoSi₂ and TiN, and 9 were too high. That misses our mark for the values. The other functionals erred alike. The cell's size and the search's limits explain a part. The rest, which wasn't tested, is probably that real samples are off stoichiometry, and diffuse by clusters of defects or along boundaries. So diffusion in a real film may be many decades faster. The barrier wasn't checked apart from the other terms. In tests, a final mesh 1.6 times as dense moved 9 barriers by 0.01 eV on average (0.4% of their size, and 0.03 eV at most), and 21 vacancies' formation energies by 0.03 eV on average (1.4% of their size, and 0.13 eV at most). Cells of twice the size moved 14 barriers by 0.09 eV on average (3.0% of their size, and 0.39 eV at most), and 12 vacancies' formation energies by 0.07 eV on average (2.3% of their size, and 0.29 eV at most). VASP in our DFT code's place moved 7 barriers by 0.01 eV on average (0.3% of their size, and 0.02 eV at most), and 4 vacancies' formation energies by 0.01 eV on average (0.3% of their size, and 0.02 eV at most). The search can miss a lower path or form. Of 53 routes that a test searched again, twice as hard and with other potentials, 4 ended with a saddle or a resting form over 0.1 eV lower, and 2 with one that much higher, by up to 23% of the barrier. Binding energies are less sure in proportion. The denser mesh moved 7 of them by 0.03 eV on average (9% of their size, and 0.06 eV at most), and the larger cells moved 10 by 0.04 eV (10%, and 0.14 eV at most).", "host": {"name": "ZrN", "structure": "rock salt", "space_group": "Fm-3m (225)", "r²SCAN lattice constants, Å": [4.586, 4.586, 4.586], "r²SCAN bulk modulus, GPa": 262, "supercell": "128 sites, at least 12.97 Å from their images", "formation energy, eV per atom": {"r²SCAN": -1.94, "PBEsol": -1.94, "RPBE": -1.54, "optB86b-vdW": -1.95}, "r²SCAN mean Bader charges, e": {"Zr": 1.98, "N": -1.98}, "r²SCAN chemical potentials, in eV from the pure elements'": {"Zr-rich (where N vacancies cost nothing)": {"Zr": -0.4, "N": -3.48}, "N-rich (where Zr vacancies cost nothing)": {"Zr": -2.62, "N": -1.26}}}, "values": {"migration barrier, eV": {"r²SCAN": 4.53, "PBEsol": 4.7, "RPBE": 4.24, "optB86b-vdW": 4.58}, "vacancy's formation energy, eV": {"against pure Zr": {"r²SCAN": 2.62, "PBEsol": 3.44, "RPBE": 2.42, "optB86b-vdW": 3.21}, "Zr-rich (where N vacancies cost nothing)": {"r²SCAN": 2.22, "PBEsol": 2.97, "RPBE": 1.97, "optB86b-vdW": 2.82}, "N-rich (where Zr vacancies cost nothing)": {"r²SCAN": 0.0, "PBEsol": 0.0, "RPBE": 0.0, "optB86b-vdW": 0.0}}, "activation energy with equilibrium vacancies, eV": {"Zr-rich (where N vacancies cost nothing)": {"r²SCAN": 6.69, "PBEsol": 7.62, "RPBE": 6.16, "optB86b-vdW": 7.35}, "N-rich (where Zr vacancies cost nothing)": {"r²SCAN": 4.53, "PBEsol": 4.7, "RPBE": 4.24, "optB86b-vdW": 4.58}}, "binding energy of the lowest pair, eV": {"r²SCAN": 0.06, "PBEsol": 0.05, "RPBE": 0.05, "optB86b-vdW": 0.05}, "activation energy at a fixed concentration of vacancies, eV": {"r²SCAN": 4.47, "PBEsol": 4.64, "RPBE": 4.19, "optB86b-vdW": 4.53}, "r²SCAN binding energy of a pair 5.62 Å apart, partly with the quicker settings, eV": 0.0, "the path's highest hop that moves the guest": {"in which": "the guest moves 3.08 Å", "its top over the lowest pair, eV": {"r²SCAN": 4.53, "PBEsol": 4.7, "RPBE": 4.24, "optB86b-vdW": 4.58}}, "directions": "That barrier is for travel in all three dimensions.", "agreement": "r²SCAN, PBEsol, RPBE and optB86b-vdW put the migration barrier from 4.24 to 4.70 eV, a spread of 10% of r²SCAN's value."}, "rates": {"about": "Each is log₁₀ of a rate in s⁻¹, as ν exp(−E/kT) with that functional's energy. ν is 3.6 THz, the frequency in a sine-shaped well of the limiting hop's r²SCAN height, length and mass. That leaves out the entropy and the number of equivalent hops, which can add two or more decades, and an error of 0.1 eV is 0.75 decades at 400 °C.", "one pair's passages over the highest saddle": {"100 °C": {"r²SCAN": -48.6, "PBEsol": -50.9, "RPBE": -44.7, "optB86b-vdW": -49.3}, "400 °C": {"r²SCAN": -21.3, "PBEsol": -22.6, "RPBE": -19.2, "optB86b-vdW": -21.8}, "800 °C": {"r²SCAN": -8.7, "PBEsol": -9.5, "RPBE": -7.3, "optB86b-vdW": -9.0}}}, "the lowest form, in r²SCAN": {"form": "The guest is on a site of Zr, 0.05 Å from its centre. Empty site: Zr (4.6 Å from the guest).", "guest's nearest atoms' distances, Å": {"N": [2.22, 2.23, 2.25, 2.25, 2.26, 2.26]}, "guest's Bader charge, e": 2.16, "guest's Bader volume, Å³": 10.8, "guest's moment, μB": 0.0, "relaxation volume, Å³": -4.0, "atoms around the guest (x y z from it, Å)": "N 2.22 0.00 0.00; N -2.23 0.00 0.00; N 0.06 0.00 -2.25; N 0.06 -2.25 0.00; N 0.06 2.26 0.00; N 0.06 0.00 2.26; Zr -2.25 0.00 -2.30; Zr -2.25 -2.30 0.00; Zr -2.25 0.00 2.30; Zr -2.25 2.30 0.00; Zr 0.05 -2.29 -2.29; Zr 0.05 2.29 -2.29; Zr 0.05 -2.29 2.29; Zr 0.05 2.29 2.29; Zr 2.39 0.00 -2.24; Zr 2.39 -2.25 0.00; Zr 2.39 0.00 2.25; Zr 2.39 2.25 0.00"}, "the highest saddle, in r²SCAN": {"on a hop in which": "the guest moves 3.08 Å", "guest's nearest atoms' distances, Å": {"N": [2.0, 2.0, 2.23, 2.25]}, "guest's Bader charge, e": 2.1, "guest's Bader volume, Å³": 12.6, "guest's moment, μB": 0.0, "relaxation volume, Å³": 4.0, "atoms around the guest (x y z from it, Å)": "N 0.53 1.38 -1.35; N 0.53 -1.35 1.38; N -1.69 -1.03 -1.03; N -1.69 1.05 1.05; Zr -1.99 1.30 -1.28; Zr -1.99 -1.28 1.30; N 2.78 -1.12 -1.12; Zr 2.78 -1.12 1.15; Zr 2.78 1.15 -1.12; N 2.79 1.15 1.15"}, "path": {"about": "Energies here are r²SCAN's with the quicker settings, over form A, which is the lowest with the final ones. These hops can be repeated without end, and each round advances the guest by 1.62 Å along [0 1 -1] on average.", "forms": {"A": {"energy, eV": 0.0, "form": "The guest is on a site of Zr, 0.05 Å from its centre. Empty site: Zr (4.6 Å from the guest)."}, "B": {"energy, eV": 0.02, "form": "The guest is on a site of Zr, 0.08 Å from its centre. Empty site: Zr (3.2 Å from the guest)."}}, "hops": [{"from": "A", "to": "B", "in which": "an atom of Zr moves 3.09 Å", "top, eV": 4.5}, {"from": "B", "to": "B", "in which": "the guest moves 3.08 Å", "top, eV": 4.63}, {"from": "B", "to": "A", "in which": "an atom of Zr moves 3.09 Å", "top, eV": 4.5}]}, "run_times": ["r²SCAN relaxation of the perfect supercell, in our DFT code (128 atoms): 57 s on 16 vCPUs (AMD EPYC).", "r²SCAN single points at the full cutoff, on the fine mesh with a search for lower electronic states, and on the coarse mesh, in our DFT code, 2 runs (127 to 128 atoms): 792 to 1,172 s each on 16 vCPUs (AMD EPYC, Intel Xeon).", "single points in PBEsol, RPBE, optB86b-vdW, in our DFT code, 2 runs (127 to 128 atoms): 121 to 134 s each on 8 vCPUs (AMD EPYC).", "relaxations of a reference crystal or molecule in each functional, in our DFT code, 8 runs (2 atoms): 6 to 22 s each on 8 vCPUs (AMD EPYC).", "a search for forms and paths with the learned potential PET-OMat-S 1.0, which only proposes structures (127 atoms): 270 s on 8 vCPUs (AMD EPYC).", "a stretch of the search for the lowest path, which is many r²SCAN relaxations and elastic bands, in our DFT code (127 atoms): 51 s on one H100.", "r²SCAN single points at the full cutoff, on the fine mesh with a search for lower electronic states, and on the coarse mesh, in our DFT code, 5 runs (127 to 128 atoms): 34 to 41 s each on one H100.", "single points in PBEsol, RPBE, optB86b-vdW, in our DFT code, 2 runs (127 to 128 atoms): 17 to 31 s each on one H100.", "a search for single sites' forms with the learned potential PET-OMat-S 1.0, which only proposes structures, 2 runs (127 to 128 atoms): 57 to 369 s each on 4 vCPUs (AMD EPYC, Intel Xeon).", "r²SCAN relaxations of one site, in our DFT code, 2 runs (127 to 128 atoms): 60 to 63 s each on 8 vCPUs (AMD EPYC)."]}